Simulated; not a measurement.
{"material": "amorphous Y₀.₉Al₀.₁O₁.₅ on GaN", "family": "amorphous insulators on GaN and silicon carbide", "design": {"channel": "GaN", "host": "Y", "guest": "Al", "share": 0.1, "nitrogen": 0}, "what": "one cell of amorphous Y₀.₉Al₀.₁O₁.₅", "formula": "Al4Y36O60", "method": "Quenched from the melt with the learned potential PET-MAD, which also gave the vibrations, and relaxed with its cell in r²SCAN (our DFT code). The gap with vibrations is from one snapshot, so its difference from the gap at rest is noisy. A gap is at Γ. It passes over one filled level for every 20 anions, and up to as many empty ones that are spread over fewer than ten atoms. The optical permittivity is from r²SCAN in VASP.", "check_against_measurements": {"summary": "Barriers for holes were compared with 18 photoemission values from three groups, mostly of simple oxides on GaN. A change of insulator within one group's values was 0.63 eV off, against 1.03 eV for predicting no change, but among the metal oxides alone it was hardly better than predicting no change. Barriers for electrons failed the same check (1.6 eV off, no better than no change), and oxynitrides, the interface's own dipole and the other properties are unchecked.", "properties": {"barrier for holes": {"bar": "missed, with an error in a change of 0.63 eV, where 0.5 was allowed and predicting no change gives 1.03", "least_change_taken_as_resolved": "0.65 eV"}}, "failed": {"barrier for electrons": "an error in a change of 1.63 eV, against a bar of 0.50 and 1.60 for predicting no change"}}, "known_limit": "Against 12 measured cases on GaN and SiC, ten of this method's conduction edges were within about 0.8 eV, as often high as low. MgO's was about 3 eV too low, and that of an oxide of Al and Ti 1.5 eV too high. So a change in the barrier for electrons between insulators was no better than predicting none.", "caveats": ["By our own rule, a cell is partly crystallised if its cations' strongest Bragg peak is over half a perfect crystal's. Glassy ones have 0.15 to 0.4 of it, and some lie between.", "The hybrid's gaps of these glasses can miss those of real films by about 2 eV either way. Silica's is 9.9 eV against a measured 8.9 (Afanas'ev and Stesmans, 2000), and MgO's barriers on GaN are 2.3 eV for holes and 0.1 for electrons, against a measured 1.2 and 2.8 (Supardan and colleagues, 2019)."], "quench_ps": 13.8, "partly_crystallised": false, "density_g_cm3": 4.725, "optical_permittivity_zz": 3.615, "gap_ev": {"r2scan": 3.495, "hse06": 4.48, "dielectric_dependent_pbe0": 5.445, "dielectric_dependent_pbe0_with_vibrations": 5.487}, "cations": {"Al": {"anions_around": 4.0, "median_bond_angstrom": 1.769}, "Y": {"anions_around": 6.278, "median_bond_angstrom": 2.291}}, "largest_force_left_ev_angstrom": 0.038, "structure_from_learned_potential": {"lattice_angstrom": [[11.428, 0.0, 0.0], [0.0, 11.428, 0.0], [0.0, 0.0, 11.428]], "sites_fractional": [["Al", 0.0736, 0.727, 0.9725], ["Y", 0.4782, 0.7997, 0.4644], ["Al", 0.6957, 0.2655, 0.9456], ["Y", 0.4204, 0.5454, 0.6434], ["Y", 0.6477, 0.4228, 0.4712], ["O", 0.5451, 0.7296, 0.2956], ["O", 0.8466, 0.9076, 0.7958], ["Y", 0.4208, 0.5566, 0.298], ["O", 0.9759, 0.3907, 0.8338], ["O", 0.0093, 0.1344, 0.7802], ["O", 0.0903, 0.7646, 0.1241], ["O", 0.1581, 0.6048, 0.9246], ["O", 0.0693, 0.8967, 0.3304], ["Y", 0.2013, 0.2498, 0.2145], ["O", 0.4377, 0.1986, 0.2876], ["O", 0.0064, 0.1176, 0.5492], ["O", 0.0845, 0.6619, 0.3768], ["O", 0.3873, 0.8164, 0.6825], ["Y", 0.6718, 0.5492, 0.1434], ["O", 0.5911, 0.4478, 0.2815], ["Y", 0.1625, 0.1992, 0.647], ["O", 0.1786, 0.287, 0.8174], ["Al", 0.9255, 0.434, 0.4872], ["O", 0.8285, 0.9134, 0.0892], ["Y", 0.1461, 0.0223, 0.4484], ["O", 0.7753, 0.8045, 0.5588], ["Y", 0.8606, 0.1191, 0.4287], ["Y", 0.3922, 0.0185, 0.6776], ["O", 0.327, 0.0647, 0.8556], ["O", 0.0468, 0.8329, 0.585], ["O", 0.2771, 0.4131, 0.3056], ["O", 0.0472, 0.3963, 0.5847], ["O", 0.1993, 0.0109, 0.6398], ["Y", 0.9984, 0.9702, 0.1752], ["O", 0.8427, 0.2196, 0.0326], ["Y", 0.5761, 0.0945, 0.3639], ["Y", 0.7746, 0.7891, 0.9272], ["Y", 0.2225, 0.7698, 0.5808], ["O", 0.2136, 0.1985, 0.4294], ["O", 0.7577, 0.266, 0.8046], ["Y", 0.6028, 0.2282, 0.6854], ["O", 0.1091, 0.0748, 0.0542], ["O", 0.8343, 0.9431, 0.3449], ["O", 0.8227, 0.5423, 0.5278], ["O", 0.8565, 0.4854, 0.1396], ["Y", 0.1489, 0.4722, 0.7784], ["Y", 0.7333, 0.0797, 0.1227], ["Y", 0.9267, 0.7868, 0.4422], ["O", 0.3187, 0.663, 0.4231], ["O", 0.4009, 0.8099, 0.9452], ["Y", 0.3832, 0.2814, 0.4523], ["O", 0.5447, 0.2955, 0.8644], ["O", 0.2222, 0.5761, 0.6262], ["Y", 0.8691, 0.4948, 0.9395], ["O", 0.3112, 0.92, 0.1627], ["O", 0.3417, 0.6724, 0.1603], ["O", 0.7448, 0.5982, 0.8382], ["O", 1.0, 0.1436, 0.2786], ["O", 0.9289, 0.6742, 0.9787], ["Y", 0.471, 0.8262, 0.1298], ["Y", 0.9859, 0.6042, 0.2142], ["Y", 0.4949, 0.3073, 0.1387], ["O", 0.6252, 0.813, 0.7914], ["O", 0.7647, 0.1198, 0.6044], ["O", 0.4404, 0.4575, 0.4765], ["O", 0.4719, 0.632, 0.819], ["Y", 0.7021, 0.9496, 0.6692], ["Y", 0.9044, 0.3089, 0.2115], ["Y", 0.1701, 0.5058, 0.4432], ["Y", 0.0349, 0.2261, 0.9482], ["O", 0.6534, 0.7311, 0.0753], ["O", 0.6055, 0.1845, 0.045], ["O", 0.5418, 0.9725, 0.5089], ["O", 0.1101, 0.8508, 0.8866], ["O", 0.5529, 0.6591, 0.5627], ["O", 0.3258, 0.2696, 0.0667], ["O", 0.5619, 0.0583, 0.744], ["O", 0.8292, 0.315, 0.4844], ["O", 0.5738, 0.2478, 0.4895], ["Y", 0.2478, 0.9556, 0.9824], ["Y", 0.7236, 0.8231, 0.241], ["Al", 0.4765, 0.7835, 0.8096], ["Y", 0.7175, 0.6494, 0.6497], ["O", 0.2932, 0.8884, 0.4431], ["O", 0.0641, 0.3317, 0.1136], ["O", 0.7397, 0.1816, 0.2816], ["O", 0.3662, 0.2176, 0.6448], ["O", 0.594, 0.968, 0.2104], ["O", 0.4904, 0.499, 0.0613], ["Y", 0.0213, 0.9479, 0.7401], ["Y", 0.2226, 0.7854, 0.2775], ["O", 0.3446, 0.4544, 0.8236], ["Y", 0.3472, 0.6018, 0.9731], ["Y", 0.3572, 0.2552, 0.8749], ["Y", 0.5801, 0.4806, 0.8611], ["Y", 0.8944, 0.2497, 0.6808], ["O", 0.9957, 0.4438, 0.348], ["O", 0.6012, 0.4467, 0.6665], ["O", 0.8406, 0.6856, 0.2885], ["O", 0.6984, 0.4139, 0.9986]]}, "structure_after_r2scan": {"lattice_angstrom": [[11.813, -0.008, 0.182], [-0.008, 11.707, -0.046], [0.182, -0.046, 10.85]], "sites_fractional": [["Al", 0.0797, 0.7148, 0.9551], ["Y", 0.4535, 0.8005, 0.4731], ["Al", 0.7318, 0.2778, 0.9587], ["Y", 0.4158, 0.5502, 0.6392], ["Y", 0.6502, 0.4035, 0.4646], ["O", 0.5374, 0.7317, 0.2996], ["O", 0.8412, 0.9243, 0.8106], ["Y", 0.4266, 0.5559, 0.2948], ["O", 0.9826, 0.3858, 0.8384], ["O", 0.0015, 0.1456, 0.77], ["O", 0.0909, 0.7699, 0.1082], ["O", 0.158, 0.5873, 0.9415], ["O", 0.0633, 0.9053, 0.3232], ["Y", 0.2427, 0.2651, 0.2281], ["O", 0.4386, 0.2207, 0.2798], ["O", 0.0089, 0.1324, 0.5276], ["O", 0.0764, 0.6744, 0.373], ["O", 0.3858, 0.8254, 0.6909], ["Y", 0.692, 0.5593, 0.1556], ["O", 0.6021, 0.4495, 0.2772], ["Y", 0.1608, 0.1942, 0.6428], ["O", 0.1775, 0.2825, 0.8203], ["Al", 0.9259, 0.4369, 0.4744], ["O", 0.8236, 0.9032, 0.0948], ["Y", 0.1425, 0.0095, 0.4578], ["O", 0.7868, 0.7908, 0.5815], ["Y", 0.8516, 0.1104, 0.4223], ["Y", 0.3967, 0.0234, 0.6809], ["O", 0.3374, 0.0658, 0.8731], ["O", 0.0422, 0.8606, 0.5908], ["O", 0.2777, 0.4213, 0.3276], ["O", 0.0389, 0.4083, 0.5797], ["O", 0.1968, 0.0145, 0.6612], ["Y", 0.9945, 0.9495, 0.1486], ["O", 0.8593, 0.239, 0.0298], ["Y", 0.5543, 0.0924, 0.3535], ["Y", 0.7719, 0.7844, 0.9264], ["Y", 0.2054, 0.7851, 0.6348], ["O", 0.2295, 0.1815, 0.428], ["O", 0.7582, 0.3006, 0.8016], ["Y", 0.6096, 0.2252, 0.7005], ["O", 0.0796, 0.0244, 0.9819], ["O", 0.8167, 0.9311, 0.3761], ["O", 0.8098, 0.5219, 0.5227], ["O", 0.8726, 0.484, 0.1307], ["Y", 0.1493, 0.4668, 0.7831], ["Y", 0.7534, 0.0814, 0.1299], ["Y", 0.9279, 0.7961, 0.4498], ["O", 0.3183, 0.6538, 0.4276], ["O", 0.3999, 0.8014, 0.9455], ["Y", 0.388, 0.2863, 0.4655], ["O", 0.5315, 0.3049, 0.8752], ["O", 0.2105, 0.591, 0.6396], ["Y", 0.8682, 0.4962, 0.9262], ["O", 0.3092, 0.9169, 0.1617], ["O", 0.3373, 0.6737, 0.1642], ["O", 0.741, 0.5992, 0.8377], ["O", 0.9285, 0.1132, 0.2257], ["O", 0.9351, 0.6744, 0.9576], ["Y", 0.4727, 0.8242, 0.1303], ["Y", 0.9833, 0.6139, 0.2057], ["Y", 0.5191, 0.3172, 0.1154], ["O", 0.6242, 0.8143, 0.7954], ["O", 0.7683, 0.1274, 0.6148], ["O", 0.4567, 0.4547, 0.4731], ["O", 0.4754, 0.6281, 0.8186], ["Y", 0.7071, 0.9486, 0.6741], ["Y", 0.922, 0.3126, 0.218], ["Y", 0.1642, 0.5275, 0.4475], ["Y", 0.0409, 0.2195, 0.9498], ["O", 0.6542, 0.73, 0.0787], ["O", 0.6382, 0.1883, 0.0386], ["O", 0.5202, 0.9713, 0.5039], ["O", 0.1342, 0.8143, 0.844], ["O", 0.5407, 0.6744, 0.5724], ["O", 0.3438, 0.2951, 0.0654], ["O", 0.5645, 0.0567, 0.7441], ["O", 0.8497, 0.3107, 0.4416], ["O", 0.566, 0.2398, 0.5017], ["Y", 0.2542, 0.9356, 0.9706], ["Y", 0.7128, 0.8266, 0.2547], ["Al", 0.481, 0.777, 0.8062], ["Y", 0.7044, 0.6395, 0.6428], ["O", 0.2736, 0.8741, 0.4586], ["O", 0.0853, 0.2891, 0.134], ["O", 0.7121, 0.1679, 0.299], ["O", 0.3592, 0.2131, 0.6533], ["O", 0.5949, 0.9657, 0.2014], ["O", 0.4903, 0.5084, 0.0674], ["Y", 0.0171, 0.961, 0.7731], ["Y", 0.2172, 0.7834, 0.2808], ["O", 0.3367, 0.4556, 0.8128], ["Y", 0.3475, 0.5956, 0.9758], ["Y", 0.3536, 0.2593, 0.8687], ["Y", 0.5837, 0.4808, 0.8644], ["Y", 0.8989, 0.2589, 0.6718], ["O", 0.0045, 0.461, 0.3356], ["O", 0.5987, 0.4533, 0.662], ["O", 0.8326, 0.686, 0.2791], ["O", 0.6983, 0.4187, 0.0117]]}, "run_times": ["r²SCAN and HSE06 on the channel's crystal in our DFT code (4 atoms): 11 s on 16 vCPUs (Intel Xeon).", "melt, quench and vibrations of the glass with PET-MAD, 6 runs (100 atoms): 1,407 to 1,757 s each on 4 vCPUs (AMD EPYC).", "r²SCAN relaxation of the glass in our DFT code, 6 runs (100 atoms): 154 to 314 s each on 16 vCPUs (AMD EPYC).", "levels of the glass in our DFT code, once with HSE06 and twice with dielectric-dependent PBE0, 6 runs (100 atoms): 286 to 358 s each on 16 vCPUs (AMD EPYC, Intel Xeon).", "melt and quench of the insulator on the channel with PET-MAD, 10 runs (282 atoms): 1,292 to 1,798 s each on 16 vCPUs (AMD EPYC, Intel Xeon).", "r²SCAN relaxation of the stack in our DFT code, 10 runs (372 atoms): 326 to 646 s each on 16 vCPUs (AMD EPYC, Intel Xeon)."]}